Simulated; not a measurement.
{"formula": "LiBaSF", "space_group": "P4/nmm", "property": "Bader charges", "method": {"name": "r²SCAN, with Bader's analysis of the density", "program": "our DFT code", "known_error": "In our tests on over 100 crystals, our DFT code's and VASP's mean charges of an element differed by 0.01 e in the median, and by about 0.3 e at most, in perchlorates, where our DFT code's match a calculation with all the electrons."}, "notes": ["A Bader charge is not an oxidation state: in a salt it's usually smaller, and in an alloy it also counts how the atoms share the space.", "Our own script averages the atoms' charges, and gives any maximum of the density on a bond between two like atoms of a non-metal or metalloid to those atoms.", "The remaining notes are on the crystal's structure and ground state.", "The gap in r²SCAN is typically 20 to 30% too narrow, by our tests."], "values": {"mean_charges_e": {"Li": 0.88, "Ba": 1.6, "S": -1.63, "F": -0.85}, "mean_basin_volumes_Å3": {"Li": 3.5, "Ba": 24.8, "S": 36.6, "F": 14.7}}, "structure": {"origin_choice": 2, "cell": {"a": 4.177, "c": 9.135}, "sites": [["Li", "2a", 0.75, 0.25, 0], ["Ba", "2c", 0.25, 0.25, 0.3264], ["S", "2c", 0.25, 0.25, 0.8521], ["F", "2b", 0.75, 0.25, 0.5]], "relaxed_in": "r²SCAN", "starting_structure": "a calculated one from the Alexandria database"}, "ground_state": {"method": "r²SCAN", "program": "our DFT code", "energy_above_hull_meV_per_atom": 36, "magnetic_order": "none"}, "run_times": {"this_property": ["Our DFT code, r²SCAN single point with Bader charges (8 atoms, 256 k-points): 13 s on 4 vCPUs (Intel Xeon)."]}}